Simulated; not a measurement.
{"formula": "BaCa2RhO5", "space_group": "Immm", "property": "a calculation that gave no result", "of": {"calculation": "a fit to the energies of spin orders", "settings": {"transition": "Néel"}}, "method": {"name": "a fit to the energies of spin orders, for the crystal as relaxed in r²SCAN", "program": "The DFT code for the ground state"}, "notes": ["The remaining notes are on the crystal's structure and ground state.", "r²SCAN can choose the wrong magnetic order, or give one to a crystal that really has none."], "caution": "The crystal's structure or ground state is in some doubt; see the notes after the results.", "structure": {"cell": {"a": 3.774, "b": 5.823, "c": 11.277}, "sites": [["Ba", "2a", 0, 0, 0], ["Ca", "4j", 0.5, 0, 0.2862], ["Rh", "2c", 0.5, 0.5, 0], ["O", "2d", 0.5, 0, 0.5], ["O", "8l", 0, 0.2344, 0.3648]], "relaxed_in": "r²SCAN", "starting_structure": "a calculated one, made by putting other elements into a structure from the Materials Project or the Crystallography Open Database and relaxing it with the learned potential PET-OMat"}, "ground_state": {"method": "r²SCAN", "program": "dft", "energy_above_hull_meV_per_atom": 17, "magnetic_order": "antiferromagnetic"}, "notes_on_the_results": {"notes": ["The calculation in r²SCAN gave no ordering temperature. The couplings were to be fitted to the energies of collinear orders. 16 runs were made, in cells of up to 36 atoms, of which 3 are left out, for moments that changed their sizes or directions. The k-meshes have 36 to 100 points. The order's distortion, which is averaged out of the structure, is left out of these runs too. It lowers the calculated order, so the model can understate that order's stability and its ordering temperature. That leaves too few to fix the couplings, so there are no values. Spins that turn over or change size with their order don't follow a Heisenberg model.", "The remaining notes are on the crystal's structure and ground state.", "In its magnetic order, a distortion shifts atoms by up to 0.02 Å, which is averaged out in the structure that is given.", "Without a U, the gap in r²SCAN of a compound with moments on an open d shell can be several times too narrow.", "The ground state leaves out spin–orbit coupling, which is strong on Rh, and can change or remove the moments, and with them the order and any gap."]}, "run_times": {"this_calculation": ["r²SCAN single point, 17 runs (spin-polarised): from 11 s (18 atoms, 72 k-points) to 43 s (36 atoms, 48 k-points) on 16 vCPUs (AMD EPYC), summing to 5.3 min.", "r²SCAN single point, 2 runs (18 atoms, 72 k-points, spin-polarised): 26 to 32 s each on 4 vCPUs (AMD EPYC).", "Together these used 89 vCPU-minutes."]}}